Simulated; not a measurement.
{"formula": "La5Pt2Sb", "space_group": "I4/mcm", "property": "orbital make-up of the electronic states", "method": {"name": "r²SCAN, with Löwdin's projections of the states", "program": "our DFT code", "known_error": "In our tests on 61 crystals, our DFT code and VASP agreed within 0.05 eV on a centre and 1 point on a share nine times in ten, but another choice of orbitals often changes a share by 10 to 60% of itself, and typically moves a centre by 0.1 eV, or by 0.3 for an early metal's d and 0.7 for a metal's p."}, "notes": ["Our DFT code projects the states on free atoms' orbitals, made orthogonal by Löwdin's method, and our own script averages over energy, so counts and shares are approximate.", "A shell's centre is the mean energy of the middle 80% of its filled states, over all its element's atoms, and its marks are the means around their 10% and 90% points. Its count includes its share of the bonds, so a formally empty shell has one too.", "Energies are from the Fermi level, and states are counted down to −12 eV, or −17 for La 5d, Sb 5s and Sb 5p. A shell may have gaps between its marks, so its centre is a mean and needn't be a level. Weight in a distant band can pull a mark far out, and the centre too.", "Densities of states are of both spins, and are converged to about 5%, except beside narrow peaks and in dips. Those at the Fermi level are averaged over about 0.1 eV, so beside a steep edge they take in its tail.", "The rest of the states lies in shells that aren't named, such as most elements' outer s, or in no orbital, as between the atoms. Most metals' empty p shells aren't projected on, so their neighbours' counts and shares take in part of that weight.", "The d shell of La is wide enough to take in part of the neighbours' states, so its weight in the filled states and at the Fermi level can be too high.", "The f shell of La is empty in the free atom, so its count is mixed in from other states, and its weight in the filled states and at the Fermi level depends much on the projection.", "These states are calculated without spin–orbit coupling, which would split Pt 5d and Sb 5p."], "caution": "The crystal's structure or ground state is in some doubt; see the notes after the results.", "values": {"filled_shells": {"La 5d": {"electrons_per_atom": 2.1, "centre_eV": -2.02, "lower_mark_eV": -4.3, "upper_mark_eV": -0.2}, "La 4f": {"electrons_per_atom": 0.2, "centre_eV": -1.92, "lower_mark_eV": -3.9, "upper_mark_eV": -0.2}, "Pt 5d": {"electrons_per_atom": 8.8, "centre_eV": -3.59, "lower_mark_eV": -4.1, "upper_mark_eV": -3.0}, "Sb 5s": {"electrons_per_atom": 1.5, "centre_eV": -9.46, "lower_mark_eV": -9.6, "upper_mark_eV": -8.9}, "Sb 5p": {"electrons_per_atom": 3.7, "centre_eV": -2.7, "lower_mark_eV": -3.6, "upper_mark_eV": -1.8}}, "states_at_the_fermi_level_per_eV_per_atom": 0.84, "mean_states_per_eV_per_atom_in_ranges_from_the_fermi_level": {"−1.5 to 0 eV": 0.66, "−0.3 to 0 eV": 0.82, "0 to 0.3 eV": 0.86, "0 to 1.5 eV": 1.42}, "shares_at_the_fermi_level_percent": {"La 5d": 69, "La 4f": 8, "Pt 5d": 4, "Sb 5p": 3, "the rest": 16}, "states_at_the_fermi_level_per_eV_per_atom_of_its_element": {"La 5d": 0.93, "La 4f": 0.1, "Pt 5d": 0.15, "Sb 5s": 0.03, "Sb 5p": 0.18}}, "structure": {"cell": {"a": 8.287, "c": 13.927}, "sites": [["La", "4c", 0, 0, 0], ["La", "16l", 0.1564, 0.6564, 0.1372], ["Pt", "8h", 0.3581, 0.8581, 0], ["Sb", "4a", 0, 0, 0.25]], "relaxed_in": "r²SCAN", "starting_structure": "a calculated one from the Alexandria database"}, "ground_state": {"method": "r²SCAN", "program": "our DFT code", "energy_above_hull_meV_per_atom": 27, "magnetic_order": "ferromagnetic", "kind_of_order_is_decided_in_this_method": false}, "notes_on_the_results": {"notes": ["Within 1.5 eV of the Fermi level the density of states, per eV and atom and averaged over about 0.1 eV, is highest (1.91) at +0.60 eV. Within 1.5 eV of the Fermi level it is lowest (0.045) at the lower end of that range.", "The remaining notes are on the crystal's structure and ground state.", "The magnetic order is undecided, since the lowest states are too close to rank with confidence. DFT often gives a metal weak moments that the real one lacks, so this one's may not be real."]}, "run_times": {"this_property": ["Our DFT code, r²SCAN single point with density of states (16 atoms, 5×5×5 k-mesh, 10×10×10 k-mesh for the density of states, spin-polarised): 94 s on 16 vCPUs (AMD EPYC)."]}}